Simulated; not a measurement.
{"formula": "CuC8H16S4Br", "space_group": "I4", "property": "Bader charges", "method": {"name": "r²SCAN+rVV10, with Bader's analysis of the density", "program": "our DFT code", "known_error": "In our tests on over 100 crystals, our DFT code's and VASP's mean charges of an element differed by 0.01 e in the median, and by about 0.3 e at most, in perchlorates, where our DFT code's match a calculation with all the electrons."}, "notes": ["A Bader charge is not an oxidation state: in a salt it's usually smaller, and in an alloy it also counts how the atoms share the space.", "Our own script averages the atoms' charges, and gives any maximum of the density on a bond between two like atoms of a non-metal or metalloid to those atoms.", "The remaining notes are on the crystal's structure and ground state.", "r²SCAN binds monovalent Cu in halides too weakly against divalent Cu and the metal, by 0.3 to 0.5 eV for each Cu atom in our tests against measurement. So it makes the real CuCl, CuBr and CuI unstable, and halides with less Cu too stable.", "r²SCAN+rVV10 puts Cu's and Ag's filled d levels too high, so such a compound's gap is typically 0.6 to 1.1 eV too narrow, and can close."], "values": {"mean_charges_e": {"Cu": 0.53, "C": -0.1, "H": 0.07, "S": -0.04, "Br": -0.69}, "mean_basin_volumes_Å3": {"Cu": 13.8, "C": 8.7, "H": 5.9, "S": 21.8, "Br": 38.2}}, "structure": {"cell": {"a": 8.629, "c": 8.153}, "sites": [["Cu", "2a", 0, 0, 0.0127], ["C", "8c", 0.118, 0.3185, 0.2223], ["C", "8c", 0.1832, 0.7865, 0.285], ["H", "8c", 0.0864, 0.3935, 0.3248], ["H", "8c", 0.1165, 0.8493, 0.3779], ["H", "8c", 0.1112, 0.6855, 0.6369], ["H", "8c", 0.1793, 0.2708, 0.8377], ["S", "8c", 0.057, 0.7363, 0.1151], ["Br", "2a", 0, 0, 0.7102]], "relaxed_in": "r²SCAN+rVV10", "starting_structure": "a measured one from the Crystallography Open Database"}, "ground_state": {"method": "r²SCAN+rVV10", "program": "our DFT code", "energy_above_hull_meV_per_atom": 66, "magnetic_order": "none"}, "run_times": {"this_property": ["Our DFT code, r²SCAN+rVV10 single point with Bader charges (30 atoms, 5×5×5 k-mesh): 16 s on 16 vCPUs (AMD EPYC)."]}}